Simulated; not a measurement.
{"formula": "K3LuCl6", "space_group": "R-3", "property": "Bader charges", "method": {"name": "r²SCAN+rVV10, with Bader's analysis of the density", "program": "our DFT code", "known_error": "In our tests on over 100 crystals, our DFT code's and VASP's mean charges of an element differed by 0.01 e in the median, and by about 0.3 e at most, in perchlorates, where our DFT code's match a calculation with all the electrons."}, "notes": ["A Bader charge is not an oxidation state: in a salt it's usually smaller, and in an alloy it also counts how the atoms share the space.", "Our own script averages the atoms' charges, and gives any maximum of the density on a bond between two like atoms of a non-metal or metalloid to those atoms.", "The remaining notes are on the crystal's structure and ground state.", "The gap of a halide in r²SCAN+rVV10 is typically 25 to 35% too narrow, by our tests."], "values": {"mean_charges_e": {"K": 0.87, "Lu": 2.14, "Cl": -0.79}, "mean_basin_volumes_Å3": {"K": 21.8, "Lu": 13.1, "Cl": 36.1}}, "structure": {"cell": {"a": 7.732, "c": 17.858}, "sites": [["K", "3a", 0, 0, 0], ["K", "6c", 0, 0, 0.2733], ["Lu", "3b", 0, 0, 0.5], ["Cl", "18f", 0.0402, 0.2892, 0.584]], "relaxed_in": "r²SCAN+rVV10", "starting_structure": "a calculated one from the Alexandria database"}, "ground_state": {"method": "r²SCAN+rVV10", "program": "our DFT code", "energy_above_hull_meV_per_atom": 25, "magnetic_order": "none"}, "notes_on_the_results": {"notes": ["The basins leave out 4% of the cell, where the density is under 0.001 electrons per bohr³.", "The remaining notes are on the crystal's structure and ground state.", "The crystal lies 25 meV per atom above another structure of this formula, one built by analogy with a form of K₃TmCl₆, in space group P2_1/c."]}, "run_times": {"this_property": ["Our DFT code, r²SCAN+rVV10 single point with Bader charges (10 atoms, 5×5×5 k-mesh): 23 s on 4 vCPUs (Intel Xeon)."]}}